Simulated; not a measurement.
{"formula": "TlMnBr4", "space_group": "P-1", "property": "Bader charges", "method": {"name": "r²SCAN+U+rVV10 (U = 1.7 eV on Mn), with Bader's analysis of the density", "program": "our DFT code", "known_error": "In our tests on over 100 crystals, our DFT code's and VASP's mean charges of an element differed by 0.01 e in the median, and by about 0.3 e at most, in perchlorates, where our DFT code's match a calculation with all the electrons."}, "notes": ["A Bader charge is not an oxidation state: in a salt it's usually smaller, and in an alloy it also counts how the atoms share the space.", "Our own script averages the atoms' charges, and gives any maximum of the density on a bond between two like atoms of a non-metal or metalloid to those atoms.", "The values leave out spin–orbit coupling.", "The remaining notes are on the crystal's structure and ground state.", "In our tests on five chlorides and bromides, the gap in r²SCAN with a U was up to 1.5 eV too narrow.", "r²SCAN+U+rVV10 can choose the wrong magnetic order, or give one to a crystal that really has none."], "values": {"mean_charges_e": {"Tl": 0.7, "Mn": 1.42, "Br": -0.53}, "mean_basin_volumes_Å3": {"Tl": 32.9, "Mn": 11.1, "Br": 34.1}}, "structure": {"cell": {"a": 3.959, "b": 6.2, "c": 8.161, "alpha": 110.97, "beta": 90.32, "gamma": 102.14}, "sites": [["Tl", "1a", 0, 0, 0], ["Mn", "1f", 0.5, 0, 0.5], ["Br", "2i", 0.1449, 0.2437, 0.4269], ["Br", "2i", 0.3988, 0.7151, 0.1904]], "relaxed_in": "r²SCAN+U+rVV10 (U = 1.7 eV on Mn)", "starting_structure": "a calculated one from the Alexandria database"}, "ground_state": {"method": "r²SCAN+U+rVV10", "program": "our DFT code", "energy_above_hull_meV_per_atom": 120, "magnetic_order": "antiferromagnetic"}, "run_times": {"this_property": ["Our DFT code, r²SCAN+U+rVV10 single point with Bader charges (12 atoms, 108 k-points, spin-polarised): 33 s on 16 vCPUs (Intel Xeon)."]}}